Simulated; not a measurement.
{"conductor": "W (bcc)", "space_group": "Im-3m (229)", "shape": "a free-standing (110) film", "atoms_in_the_bare_cut's_repeat": "W8", "nominal_thickness_nm_at_r²SCAN's_lattice": 1.79, "series": ["The (110) films of W (bcc)", "Conductors' bare films of about 1.8 nm in thickness"], "about": "The ballistic conductance counts the channels that are open along the current, with the atoms at rest. It's the most that this perfect periodic structure could pass, with ideal contacts, and isn't a resistivity: a real line conducts far less once it's longer than a mean free path, and roughness can scatter its surface's states most.", "method": "Plane-wave PAW DFT in VASP, in r²SCAN, PBEsol, RPBE and PBEsol+SOC, at 450 eV, with the datasets W_sv, about 15 Å of vacuum and no dipole correction. The structure is r²SCAN's, and in PBEsol and RPBE it's scaled evenly to that method's own bulk volume, without being relaxed again. PBEsol+SOC adds spin–orbit coupling to PBEsol's converged potential, without further self-consistency. The self-consistent run, which gives the work function, has a Gaussian smearing of 0.06 eV, and k-points that span 60 Å or more. In its fixed potential we took the bands and their slopes at 1059 k-points in r²SCAN, on a mesh that is 2 times as fine near the Fermi level. Our own script then continued each level linearly across its cell of that mesh, found the chemical potential at 300 K, and averaged the number of open channels over the electrons' energies. The bulk's values are calculated likewise, along the same direction. The nominal thickness is that of a layer that holds the conductor's atoms at the bulk's mean volume for an atom. The excess energy is at 0 K, over as much of the bulk crystal as its atoms make. 1 fΩ m² is 10⁻¹⁵ Ω m², and one quantum is 77.5 µS.", "structure_found_by": "It's a flat cut through the crystal. It keeps r²SCAN's bulk lattice along its plane, in the shortest repeat. PBEsol relaxed all its atoms, both as cut and from a shaken start with no symmetry. The shaken one ended no lower, to within 5 meV, so r²SCAN then relaxed the other. Longer repeats and other packings weren't searched, so it needn't be the lowest form, and a real film might reconstruct or break up. r²SCAN's relaxation has 0.1 eV of smearing, and k-points that span 40 Å or more. With those it also tried a start with parallel moments and one with mixed signs. No moment of 0.1 μB stayed that lowers the cell by 3 meV, so the final runs start with no spin.", "tests": "Our sums gave free electrons' exact conductance within 1% in one, two and three dimensions, but they can miscount at a node or a small gap, usually upwards, unless the mesh there is very fine. Several metals' bulk conductances are within about 1% of those that a second code, our DFT code, gave by another method, and CoSi's and CuAl2's within 3%. A finer mesh moved most tested bulks' by at most about 1%. In seven films, of Cu, Ru, Mo, NiAl, MoP, CoSi and NbAs, a cutoff of 600 eV, 5 Å more vacuum, denser k-points or a finer mesh for the bands moved r²SCAN's conductance by at most 1.1%, its excess energy by 0.4% and its work function by 0.03 eV (0.7%). ", "lab_check": "The conductance hasn't been checked against measurements. The work functions missed our check, on 24 clean faces of ten elements, in films of 1.5 nm or more, against Derry, Kern and Worth's recommended values (as arXiv:1902.07811 quotes them). On average r²SCAN's were 0.28 eV (5.9%) off, PBEsol's 0.20 eV (4.2%) and RPBE's 0.41 eV (8.7%), mostly too low, where our mark was 5%. Their changes between faces were 38 to 43% off, against a mark of 35%, though about 89% had the right sign.", "results": {"r²SCAN": {"ballistic_conductance_along": {"[1-1-1]": {"in_quanta_of_2e2_over_h_per_nm_of_width": 23.5, "per_area_of_the_cross_section_per_fOhm_m2": 1.01, "the_bulk's_per_fOhm_m2": 0.834, "over_the_bulk's": 1.22, "quanta_with_the_chemical_potential_shifted_by_eV": {"-0.2": 21.2, "-0.1": 22.1, "+0.1": 25.3, "+0.2": 27.3}, "conductivity_over_the_bulk's_if_all_states_had_one_lifetime": 0.988}, "[001]": {"in_quanta_of_2e2_over_h_per_nm_of_width": 24.7, "per_area_of_the_cross_section_per_fOhm_m2": 1.07, "the_bulk's_per_fOhm_m2": 0.875, "over_the_bulk's": 1.22, "quanta_with_the_chemical_potential_shifted_by_eV": {"-0.2": 22.5, "-0.1": 23.3, "+0.1": 26.5, "+0.2": 28.2}, "conductivity_over_the_bulk's_if_all_states_had_one_lifetime": 1.05}}, "density_of_states_at_the_chemical_potential_per_eV_and_atom_of_the_conductor": 0.541, "the_bulk's_density_of_states": 0.37, "work_function_eV": 4.85, "excess_energy_eV_per_atom": 0.392, "excess_energy_per_nominal_surface_J_m2": 3.53}, "PBEsol": {"lengths_scaled_by": 0.9949, "ballistic_conductance_along": {"[1-1-1]": {"in_quanta_of_2e2_over_h_per_nm_of_width": 25.2, "per_area_of_the_cross_section_per_fOhm_m2": 1.09, "the_bulk's_per_fOhm_m2": 0.953, "over_the_bulk's": 1.15, "quanta_with_the_chemical_potential_shifted_by_eV": {"-0.2": 23.9, "-0.1": 23.7, "+0.1": 27.0, "+0.2": 28.9}, "conductivity_over_the_bulk's_if_all_states_had_one_lifetime": 0.939}, "[001]": {"in_quanta_of_2e2_over_h_per_nm_of_width": 26.0, "per_area_of_the_cross_section_per_fOhm_m2": 1.13, "the_bulk's_per_fOhm_m2": 0.989, "over_the_bulk's": 1.14, "quanta_with_the_chemical_potential_shifted_by_eV": {"-0.2": 25.3, "-0.1": 24.9, "+0.1": 27.8, "+0.2": 29.1}, "conductivity_over_the_bulk's_if_all_states_had_one_lifetime": 0.986}}, "density_of_states_at_the_chemical_potential_per_eV_and_atom_of_the_conductor": 0.595, "the_bulk's_density_of_states": 0.442, "work_function_eV": 4.9, "excess_energy_eV_per_atom": 0.393, "excess_energy_per_nominal_surface_J_m2": 3.58}, "RPBE": {"lengths_scaled_by": 1.008, "ballistic_conductance_along": {"[1-1-1]": {"in_quanta_of_2e2_over_h_per_nm_of_width": 24.1, "per_area_of_the_cross_section_per_fOhm_m2": 1.03, "the_bulk's_per_fOhm_m2": 0.862, "over_the_bulk's": 1.2, "quanta_with_the_chemical_potential_shifted_by_eV": {"-0.2": 22.1, "-0.1": 22.3, "+0.1": 26.2, "+0.2": 28.0}, "conductivity_over_the_bulk's_if_all_states_had_one_lifetime": 0.98}, "[001]": {"in_quanta_of_2e2_over_h_per_nm_of_width": 25.3, "per_area_of_the_cross_section_per_fOhm_m2": 1.08, "the_bulk's_per_fOhm_m2": 0.901, "over_the_bulk's": 1.2, "quanta_with_the_chemical_potential_shifted_by_eV": {"-0.2": 23.6, "-0.1": 23.5, "+0.1": 26.9, "+0.2": 28.4}, "conductivity_over_the_bulk's_if_all_states_had_one_lifetime": 1.03}}, "density_of_states_at_the_chemical_potential_per_eV_and_atom_of_the_conductor": 0.607, "the_bulk's_density_of_states": 0.428, "work_function_eV": 4.66, "excess_energy_eV_per_atom": 0.35, "excess_energy_per_nominal_surface_J_m2": 3.1}, "PBEsol+SOC": {"lengths_scaled_by": 0.9949, "ballistic_conductance_along": {"[1-1-1]": {"in_quanta_of_2e2_over_h_per_nm_of_width": 23.1, "per_area_of_the_cross_section_per_fOhm_m2": 1.0, "the_bulk's_per_fOhm_m2": 0.869, "over_the_bulk's": 1.15, "quanta_with_the_chemical_potential_shifted_by_eV": {"-0.2": 22.0, "-0.1": 22.4, "+0.1": 24.4, "+0.2": 25.6}, "conductivity_over_the_bulk's_if_all_states_had_one_lifetime": 0.927}, "[001]": {"in_quanta_of_2e2_over_h_per_nm_of_width": 23.8, "per_area_of_the_cross_section_per_fOhm_m2": 1.03, "the_bulk's_per_fOhm_m2": 0.89, "over_the_bulk's": 1.16, "quanta_with_the_chemical_potential_shifted_by_eV": {"-0.2": 23.2, "-0.1": 23.1, "+0.1": 24.8, "+0.2": 25.5}, "conductivity_over_the_bulk's_if_all_states_had_one_lifetime": 0.982}}, "density_of_states_at_the_chemical_potential_per_eV_and_atom_of_the_conductor": 0.58, "the_bulk's_density_of_states": 0.411}}, "agreement_on_the_conductance_per_area": {"[1-1-1]": {"range_across_methods_as_percent_of_their_mean": 9, "it_is": "above the bulk's in every method"}, "[001]": {"range_across_methods_as_percent_of_their_mean": 9, "it_is": "above the bulk's in every method"}}, "inside_the_film": {"about": "In r²SCAN. The shares of the conductance along [1-1-1] weigh each state by its projections on the atoms' spheres, which favour d orbitals.", "layers": 8, "spacings_of_the_top_layers_in_the_bulk_and_here_A": [[2.244, 2.161], [2.244, 2.254], [2.244, 2.242]], "percent_of_the_conductance_by_layer_from_the_top": [["W", 20.4], ["W", 9.8], ["W", 10.1], ["W", 9.7], ["W", 9.7], ["W", 10.1], ["W", 9.8], ["W", 20.4]]}, "structure_in_r²SCAN": {"repeat_A": [[2.7477, 0.0, 0.0], [-0.9159, 2.5906, 0.0]], "currents'_directions": {"[1-1-1]": [1.0, 0.0, 0.0], "[001]": [0.577, 0.816, 0.0]}, "atoms_A": [["W", 0.916, 1.295, 7.57], ["W", 0.0, 0.0, 9.73], ["W", 0.916, 1.295, 11.984], ["W", 0.0, 0.0, 14.226], ["W", 0.916, 1.295, 16.474], ["W", 0.0, 0.0, 18.716], ["W", 0.916, 1.295, 20.97], ["W", 0.0, 0.0, 23.13]]}, "run_times": ["r²SCAN relaxation of a bulk crystal, in VASP, 2 runs (1 atoms): 13 to 32 s each on 16 vCPUs (AMD EPYC, Intel Xeon).", "r²SCAN bands of a bulk crystal, in VASP (1 atoms): 272 s on 16 vCPUs (AMD EPYC).", "PBEsol relaxation of a bulk crystal, in VASP, 2 runs (1 atoms): 5 to 12 s each on 16 vCPUs (AMD EPYC).", "PBEsol bands of a bulk crystal, in VASP (1 atoms): 67 s on 16 vCPUs (Intel Xeon).", "RPBE relaxation of a bulk crystal, in VASP, 2 runs (1 atoms): 11 to 16 s each on 16 vCPUs (AMD EPYC, Intel Xeon).", "RPBE bands of a bulk crystal, in VASP (1 atoms): 48 s on 16 vCPUs (Intel Xeon).", "PBEsol bands with spin–orbit coupling of a bulk crystal, in VASP (1 atoms): 193 s on 16 vCPUs (Intel Xeon).", "PBEsol relaxation of a film, in VASP, 2 runs (8 atoms): 212 to 547 s each on 16 vCPUs (Intel Xeon).", "r²SCAN relaxation of a film, in VASP (8 atoms): 849 s on 16 vCPUs (AMD EPYC).", "r²SCAN single point of a film, in VASP, 2 runs (8 atoms): 1,045 to 1,076 s each on 16 vCPUs (AMD EPYC, Intel Xeon).", "r²SCAN bands of a film, in VASP (8 atoms): 4,598 s on 16 vCPUs (Intel Xeon).", "r²SCAN single point of a bulk crystal, in VASP (1 atoms): 51 s on 16 vCPUs (Intel Xeon).", "PBEsol bands of a film, in VASP (8 atoms): 480 s on 16 vCPUs (AMD EPYC).", "PBEsol single point of a bulk crystal, in VASP (1 atoms): 38 s on 16 vCPUs (Intel Xeon).", "RPBE bands of a film, in VASP (8 atoms): 584 s on 16 vCPUs (AMD EPYC).", "RPBE single point of a bulk crystal, in VASP (1 atoms): 40 s on 16 vCPUs (Intel Xeon).", "PBEsol bands with spin–orbit coupling of a film, in VASP (8 atoms): 2,278 s on 16 vCPUs (AMD EPYC)."]}